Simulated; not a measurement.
{"subject": "Diffusion of one Ru adatom on Ti(0001) under 3% of biaxial tension", "series": ["Adatoms on Ti(0001) under 3% of biaxial tension, in which the adatom changes", "Ru adatoms on Ti(0001), under strain, in which the biaxial strain changes"], "substrate": "The cell has Ti₆₄ and one adatom, in 11.95 × 11.95 Å at 60°, and is 22.2 Å high. It was cut from the hcp crystal (a = 2.901 Å in PBEsol, and r²SCAN+rVV10's c/a of 1.580), with close-packed rows along x, and its lowest 32 atoms are held. In PBEsol the slab's moments of over 0.3 μB are of both signs. The clean slab was relaxed in each semilocal method, also from one random shake, which found nothing lower by over 0.02 eV. No other reconstruction was tried, whatever the real face does.", "method": {"PBEsol": "Plane-wave PAW in the DFT code, with a cutoff of 420 eV (the middle of a smooth one), 3 × 3 k-points centred on Γ, Gaussian smearing of 0.15 eV extrapolated to zero, and a dipole correction. Spin is collinear, with a free moment. Each site and saddle is converged to 0.03 eV/Å on DFT's own forces, and each saddle's DFT curvature along its path is negative or nearly zero, unless a doubt says otherwise. Forces had an SCF tolerance of 1e-6 eV an atom, which is looser than the default. Each energy had the default, and the program's search for lower electronic states. In a magnetic slab that search keeps the order of the slab's moments.", "r²SCAN+rVV10": "Converged in the same way at its own lattice constant (+0.9%), with a cutoff of 450 eV. PBEsol's points didn't give its barriers, so it had a search of its own, from those paths.", "RPBE": "Converged in the same way at its own lattice constant (+2.3%), with a cutoff of 420 eV. Its points began at PBEsol's, and it had no search of its own for other sites or paths.", "search": "The learned potential PET-MAD-S v1.6.0, corrected to this case's 24 PBEsol points, proposed the structures. From 6 unlike places it found 1 site and traced 1 path between sites, and 1 exchange with one surface atom, of which DFT followed the lowest if it came within about 0.6 eV of the hops. Every energy here is DFT's, but which sites a saddle joins, and the stability of each point in other directions, rest on that corrected potential.", "left_out": "The energies have no zero-point or thermal part, and no spin–orbit coupling. The cell is neutral, and the surface has no defects but those named."}, "known_errors": ["No measurement on a strained, capped, alloyed or partly covered metal was compared. Against 87 measured barriers on flat faces, mostly of metals, r²SCAN+rVV10's median error is 26% (0.08 eV), more often too high than too low, which misses our mark of 20%. Between cases that share an adatom or a substrate and differ by over 0.1 eV, it has the right order in 169 of 186 pairs, with a mean error of 47% of the mean difference. The measurements have errors too, and those of different laboratories sometimes differ severalfold. On the 67 that all three have, the median errors are 25% in r²SCAN+rVV10, 26% in PBEsol and 19% in RPBE.", "Against 26 measured adsorption energies of metal atoms, nearly all on metals, r²SCAN+rVV10's median error is 26% (0.53 eV; always guessing the measured median gives 15%), and it binds too strongly in 21. That misses our mark of 10%.", "A harder search from other starts, begun on another potential, was made for 24 random cases of this sort. It changed none of 31 barriers by over 0.03 eV, and 2 more had a value in only one of the searches. Rearranged structures are only met by chance, and it met one over 0.1 eV below the usual search's lowest in 1 of those cases. In one its lowest site was 1.6 eV (20%) higher.", "In 15 random cases on flat metals, two more layers with a finer k-mesh and more vacuum changed barriers by a mean of 0.01 eV (2% of their mean size) and at most 0.03 eV, and adsorption energies by a mean of 0.04 eV (1% or less of their mean size) and at most 0.14 eV. In 1 case the larger cell gave no barrier. In one more the two cells' lowest sites were unlike structures, 2.8 eV apart.", "In 11 random cases on flat metals, a wider cell changed barriers by a mean of 0.01 eV (3% of their mean size) and at most 0.07 eV, and adsorption energies by a mean of 0.04 eV (1% of their mean size) and at most 0.11 eV. In one more the two cells' lowest sites were unlike structures, 1.1 eV apart."], "meanings": "An adsorption energy is from the clean slab and the free atom, and is negative where the atom binds. A barrier for hopping is the highest saddle on the lowest route that was found from the adatom's lowest site to a copy of it, less that site's energy. A structure counts as rearranged, and not as a site, if an atom of the slab has left its place, or if the adatom lies over 2 Å below where it would touch the slab from above (by covalent radii). In an exchange the adatom takes a surface atom's place, and that atom becomes the adatom. Its barrier also counts from the lowest site.", "energies_eV": {"barrier for hopping, in the easiest direction": {"PBEsol": 0.338, "r²SCAN+rVV10": 0.194, "RPBE": 0.236}, "barrier for exchange with a surface atom": {"PBEsol": 0.789, "r²SCAN+rVV10": 0.856, "RPBE": 1.133}, "adsorption energy": {"PBEsol": -7.954, "r²SCAN+rVV10": -6.388, "RPBE": -6.331}}, "agreement_between_methods": ["The barrier for hopping spans 0.144 eV among these 3 methods, or 56% of their mean size.", "The adsorption energy spans 1.623 eV among these 3 methods, or 24% of their mean size.", "Of the easiest hop and exchange, the easiest hop is lower in PBEsol, r²SCAN+rVV10 and RPBE.", "They agree on the sign of each energy that more than one of them gives."], "rates_per_second": {"about": "At 25, 100, 250 and 400 °C, for crossing one copy of that saddle from the site that its barrier counts from, by transition-state theory with no tunnelling or recrossing. Every method takes PBEsol's prefactors, which treat the adatom alone, on a held slab, as a quantum harmonic oscillator. The prefactors haven't been checked against measurements, and an error of 0.1 eV in a barrier changes a rate 49-fold at 25 °C and 5.6-fold at 400 °C.", "hopping, in the easiest direction": {"prefactor": "2.5e12, 2.5e12, 2.5e12, 2.5e12 (from vibrations of 2.6, 2.6 and 6.6 THz at the site, and 2.8 and 6.3 THz across the saddle)", "PBEsol": "4.8e6, 6.7e7, 1.4e9, 7.2e9", "r²SCAN+rVV10": "1.3e9, 5.9e9, 3.3e10, 8.7e10", "RPBE": "2.5e8, 1.6e9, 1.3e10, 4.2e10", "fastest_over_slowest": "2.7e2, 88, 24, 12"}, "exchange with a surface atom": {"prefactor": "2.5e12, 2.5e12, 2.5e12, 2.5e12 (assumed to be that for hopping in the easiest direction, so these rates may be tenfold off or more)", "PBEsol": "1.1e-1, 5.4e1, 6.2e4, 3.0e6", "r²SCAN+rVV10": "8.4e-3, 6.8e0, 1.4e4, 9.6e5", "RPBE": "1.7e-7, 1.2e-3, 3.0e1, 8.1e3", "fastest_over_slowest": "6.5e5, 4.4e4, 2.1e3, 3.8e2"}}, "routes_in_PBEsol": {"barrier for hopping, in the easiest direction": "Routes of this height span the whole plane. On the corrected potential one of them has 1 move, of 3.0 Å, and advances by (-3.0, 0.0) Å.", "barrier for exchange with a surface atom": "On the corrected potential the Ti atom that is pushed out ends 2.4 Å from where the adatom was."}, "sites_and_saddles_in_PBEsol": {"lowest site": {"place": "an fcc hollow (above no atom of the second layer)", "nearest_neighbours_A": "3 Ti at 2.32", "height_over_the_clean_slab's_outermost_atom_A": 1.53, "most_displaced_atom_of_the_slab": "Ti, by 0.16 Å", "adatom's_Hirshfeld_moment_muB_along_the_top_layer's": -0.01, "change_in_the_work_function_eV": -0.05, "atoms_around_the_adatom_A": "Ru 0.00 0.00 0.00; Ti 1.45 0.83 -1.61; Ti -1.45 0.83 -1.61; Ti 0.00 -1.68 -1.61; Ti 0.00 3.31 -1.45; Ti 2.86 -1.66 -1.45; Ti -2.88 -1.66 -1.45; Ti 1.52 -0.89 -3.73; Ti -0.01 1.76 -3.73; Ti -1.53 -0.88 -3.73"}, "saddle of the hop": {"energy_over_the_lowest_site_eV": 0.338, "place": "0.4 Å from an hcp hollow (above an atom of the second layer)", "nearest_neighbours_A": "1 Ti at 2.25, 2 Ti at 2.40", "height_over_the_clean_slab's_outermost_atom_A": 1.54, "most_displaced_atom_of_the_slab": "Ti, by 0.26 Å", "adatom's_Hirshfeld_moment_muB_along_the_top_layer's": -0.01, "change_in_the_work_function_eV": -0.02, "adatom's_rough_share_of_the_motion_along_the_path": 0.65, "atoms_around_the_adatom_A": "Ru 0.00 0.00 0.00; Ti 0.00 1.34 -1.80; Ti 1.41 -1.22 -1.51; Ti -1.41 -1.22 -1.51; Ti 2.90 1.34 -1.41; Ti -2.90 1.34 -1.41; Ti 0.00 -0.48 -3.79; Ti 0.00 -3.90 -1.54"}, "saddle of the exchange": {"energy_over_the_lowest_site_eV": 0.789, "nearest_neighbours_A": "1 Ti at 2.22, 1 Ti at 2.37, 1 Ti at 2.47, 1 Ti at 2.50", "height_over_the_clean_slab's_outermost_atom_A": 0.51, "most_displaced_atom_of_the_slab": "Ti, by 1.05 Å, with its neighbours 1 Ru at 2.37, 1 Ti at 2.46, 1 Ti at 2.54, 1 Ti at 2.56, 1 Ti at 2.61, 1 Ti at 2.84 Å", "adatom's_Hirshfeld_moment_muB_along_the_top_layer's": 0.01, "change_in_the_work_function_eV": 0.1, "adatom's_rough_share_of_the_motion_along_the_path": 0.51, "atoms_around_the_adatom_A": "Ru 0.00 0.00 0.00; Ti -1.25 -1.79 -0.40; Ti 0.56 2.19 -0.71; Ti 0.47 -0.39 -2.40; Ti 1.87 -1.61 -0.39; Ti -2.40 1.13 -0.41; Ti 3.18 1.12 -0.52; Ti -1.18 2.12 -2.66; Ti -2.57 -0.61 -2.56; Ti 2.10 2.12 -2.73"}, "end of the exchange": {"nearest_neighbours_A": "1 Ti at 2.18, 1 Ti at 2.52", "height_over_the_clean_slab's_outermost_atom_A": -0.15, "most_displaced_atom_of_the_slab": "Ti, by 1.93 Å, with its neighbours 1 Ru at 2.18 Å", "place": "in the place of the atom that it pushed out", "adatom's_Hirshfeld_moment_muB_along_the_top_layer's": 0.01, "change_in_the_work_function_eV": -0.41, "atoms_around_the_adatom_A": "Ru 0.00 0.00 0.00; Ti -1.03 -0.59 1.83; Ti 1.37 0.81 -1.95; Ti 1.09 -2.37 0.23; Ti -1.51 2.14 0.22; Ti -0.27 -1.79 -2.10; Ti -1.70 0.69 -2.10; Ti 2.90 -0.06 0.23; Ti 1.39 2.56 0.23; Ti -1.71 -2.56 0.02; Ti -3.07 -0.18 0.02; Ti 2.71 -1.77 -1.91; Ti -0.19 3.26 -1.92"}}, "in_the_other_searches": {"r²SCAN+rVV10": {"lowest site": {"place": "0.3 Å from a bridge", "nearest_neighbours_A": "2 Ti at 2.28, 1 Ti at 2.57", "size_of_the_adatom's_moment_muB": 0.21}, "saddle of the easiest hop": {"place": "0.4 Å from an hcp hollow (above an atom of the second layer)", "nearest_neighbours_A": "1 Ti at 2.24, 2 Ti at 2.42", "size_of_the_adatom's_moment_muB": 0.3}}}, "clean_surface": {"work_function_eV": {"PBEsol": 4.32, "r²SCAN+rVV10": 3.99, "RPBE": 3.9}, "top_layer's_d_band_centre_from_the_Fermi_level_eV": {"PBEsol": {"Ti": 1.0}}, "largest_Hirshfeld_moment_of_an_atom_muB": {"PBEsol": 0.96, "r²SCAN+rVV10": 1.79, "RPBE": 1.29}}, "free_atom": {"moment_muB": {"PBEsol": 4.0, "r²SCAN+rVV10": 4.0, "RPBE": 4.0}}, "run_times": ["r²SCAN+rVV10 relaxation of a bulk metal in the DFT code (2 atoms): 12 s on 8 vCPUs (AMD EPYC).", "r²SCAN+rVV10 relaxation of a clean slab (64 atoms): 1,279 s on 16 vCPUs (AMD EPYC).", "PBEsol relaxation of a bulk metal in the DFT code (2 atoms): 9 s on 8 vCPUs (AMD EPYC).", "PBEsol relaxation of a clean slab, 2 runs (64 atoms): 198 to 761 s each on 16 vCPUs (Intel Xeon).", "search for sites and paths on the learned potential PET-MAD-S v1.6.0 (65 atoms): 217 s on 8 vCPUs (AMD EPYC).", "PBEsol single points that steer the search in the DFT code, 5 runs (65 atoms): 296 to 1,037 s each on 16 vCPUs (AMD EPYC, AMD EPYC 9755, Intel Xeon 6975P-C).", "search for sites and paths on the learned potential PET-MAD-S v1.6.0, corrected to the DFT points so far, 10 runs (65 atoms): 129 to 347 s each on 8 vCPUs (AMD EPYC, Intel Xeon).", "PBEsol points that settle a minimum, and its search for lower states, in the DFT code, 2 runs (65 atoms): 1,010 to 1,754 s each on 16 vCPUs (AMD EPYC, Intel Xeon).", "PBEsol points that settle a saddle, and its search for lower states, in the DFT code, 3 runs (65 atoms): 1,098 to 1,892 s each on 16 vCPUs (Intel Xeon).", "PBEsol single point of a clean slab, with the search for lower states, in the DFT code (64 atoms): 984 s on 16 vCPUs (AMD EPYC 9755).", "PBEsol states of a free atom in the DFT code (1 atoms): 14 s on 8 vCPUs (AMD EPYC).", "PBEsol single points for the adatom's vibrations in the DFT code, 2 runs (65 atoms): 466 to 479 s each on 16 vCPUs (AMD EPYC, Intel Xeon).", "r²SCAN+rVV10 single point of a clean slab, with the search for lower states, in the DFT code (64 atoms): 463 s on 16 vCPUs (AMD EPYC).", "r²SCAN+rVV10 states of a free atom in the DFT code (1 atoms): 40 s on 8 vCPUs (AMD EPYC).", "r²SCAN+rVV10 points that settle a minimum, and its search for lower states, in the DFT code (65 atoms): 1,204 s on 16 vCPUs (AMD EPYC).", "r²SCAN+rVV10 points that settle a saddle, and its search for lower states, in the DFT code, 2 runs (65 atoms): 1,763 to 4,069 s each on 16 vCPUs (AMD EPYC, Intel Xeon).", "r²SCAN+rVV10 single points that steer the search in the DFT code, 2 runs (65 atoms): 1,218 to 1,226 s each on 16 vCPUs (Intel Xeon, Intel Xeon 6975P-C).", "r²SCAN+rVV10 points that settle a minimum, and its search for lower states, in the DFT code (65 atoms): 73 s on one H100.", "RPBE relaxation of a bulk metal in the DFT code (2 atoms): 9 s on 8 vCPUs (AMD EPYC).", "RPBE relaxation of a clean slab, 2 runs (64 atoms): 195 to 349 s each on 16 vCPUs (AMD EPYC, AMD EPYC 9755).", "RPBE single point of a clean slab, with the search for lower states, in the DFT code (64 atoms): 366 s on 16 vCPUs (AMD EPYC).", "RPBE states of a free atom in the DFT code (1 atoms): 16 s on 8 vCPUs (AMD EPYC).", "RPBE points that settle a minimum, and its search for lower states, in the DFT code (65 atoms): 1,116 s on 16 vCPUs (Intel Xeon).", "RPBE points that settle a saddle, and its search for lower states, in the DFT code, 2 runs (65 atoms): 1,170 to 1,944 s each on 16 vCPUs (Intel Xeon).", "PBEsol points that settle a minimum, and its search for lower states, in the DFT code (65 atoms): 75 s on one H100."]}